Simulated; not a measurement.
{"formula": "CaSc3Rh4", "space_group": "R-3m", "property": "surface energy and work function", "of": {"face": "(1 0 -1 1)", "terminations": ["Ca, with Rh at 0.50 Å beneath it as cut", "Rh, with Sc at 0.47 Å and Rh at 0.98 Å beneath it as cut"]}, "method": {"name": "r²SCAN on a slab", "program": "dft", "known_error": "In our r²SCAN tests, work functions were 0.2 eV too low on average and up to 0.7 (37 faces of 16 crystals), and five elements' mean surface energies within 21% of measurement; compounds' are untested."}, "notes": ["The surface stress is rough: in our test on one face of a metal, it went from 0.8 to 1.9 N/m with the mesh and the thickness.", "The cut breaks 22.8 Sc–Rh (2.78 to 2.83 Å), 11.4 Ca–Rh (2.85 to 2.91 Å), 11.4 Rh–Rh (3.15 to 3.24 Å), 8.6 Ca–Sc (3.26 Å) and 5.7 Sc–Sc (3.24 Å) bonds per nm², for the two new faces together.", "The slab's two sides differ, so its energy and stress are their means, and any pair of numbers is in the order of the terminations.", "The slab is bare and stoichiometric. A learned potential (PET-OMat) chose its cut and starting positions, from which r²SCAN relaxed it, with its middle held. A reconstruction may have been missed, and no other thickness was tried."], "structure": {"cell": {"a": 4.587, "c": 22.587}, "sites": [["Ca", "3a", 0, 0, 0], ["Sc", "3b", 0, 0, 0.5], ["Sc", "6c", 0, 0, 0.249], ["Rh", "6c", 0, 0, 0.1288], ["Rh", "6c", 0, 0, 0.3798]], "relaxed_in": "r²SCAN", "starting_structure": "a calculated one from the Alexandria database", "slab": {"atoms": 24, "thickness_A": 11.7, "surface_cell": {"a": 4.59, "b": 7.98, "gamma": 106.7}}}, "values": {"mean_surface_energy_J_per_m2": 1.75, "work_function_eV": [2.6, 3.63], "mean_tensile_surface_stress_averaged_over_directions_N_per_m": 2.1, "outer_atoms_move_out_from_slab_middle_A": [{"Ca": 0.28}, {"Rh": -0.33}]}, "ground_state": {"method": "r²SCAN", "program": "dft", "energy_above_hull_meV_per_atom": 34, "magnetic_order": "none"}, "notes_on_the_results": {"notes": ["Another cut of this face gives 1.73 J/m²."]}, "run_times": {"this_property": ["The learned potential PET-OMat, first guess at the structure, which DFT may not use (8 atoms): 14 s on 4 vCPUs (AMD EPYC).", "The learned potential PET-OMat, screening and relaxations of candidate slabs, 3 runs (at most 112 atoms): from 44 s (1 face) to 2.4 min (15 faces) on 16 vCPUs (AMD EPYC), summing to 4.1 min.", "r²SCAN relaxation in a fixed cell, 6 runs (cell with vacuum): from 10 s (16 atoms, 64 k-points, 4 steps) to 60 s (48 atoms, 24 k-points, 5 steps) on 16 vCPUs (AMD EPYC), summing to 3.3 min.", "r²SCAN single point, 3 runs: from 71 s (16 atoms, 144 k-points, cell with vacuum) to 2.7 min (8 atoms, 1,428 k-points) on 4 vCPUs (Intel Xeon), summing to 5.3 min.", "r²SCAN single point, 8 runs: from 22 s (8 atoms, 1,512 k-points) to 96 s (24 atoms, 84 k-points, cell with vacuum) on 16 vCPUs, summing to 6.1 min.", "Together these used 4.0 vCPU-hours.", "These runs were for 6 cuts of its faces together."]}}